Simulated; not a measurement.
{"formula": "BaTi10O20", "space_group": "P-1", "property": "surface energy and band edges", "of": {"face": "(0 0 1)", "terminations": ["half a plane of O, with half a plane of O at 0.63 Å and TiO2 at 0.91 Å beneath it as cut", "half a plane of O, with half a plane of O at 0.63 Å and TiO2 at 0.91 Å beneath it as cut"]}, "method": {"name": "r²SCAN+U (U = 1.4 eV on Ti) on a slab", "program": "dft"}, "notes": ["The cut isn't flat, but goes round some atoms.", "The cut breaks 12.4 Ti–O (1.91 to 2.08 Å) and 2.5 Ba–O (2.93 Å) bonds per nm², for the two new faces together.", "The slab's two sides end in the same planes, but their atoms may lie differently, so its energy and stress are their means, and any pair of numbers has one for each.", "In the slab, the orbitals that have a U started from the crystal's own filling. The free atoms were slightly shaken. The outer ions' other fillings weren't searched, and one may lie lower.", "The slab is bare and stoichiometric. A learned potential (PET-OMat) chose its cut and starting positions, from which r²SCAN+U relaxed it.", "The remaining notes are on the crystal's structure and ground state.", "r²SCAN+U can choose the wrong magnetic order, or give one to a crystal that really has none.", "A U can give moments to a compound with one d electron that really has none, as it does the metal SrVO₃, and VO₂, whose ions really pair."], "caution": "Some of these results are doubtful; see the notes after them.", "values": {"mean_surface_energy_J_per_m2": null, "ionisation_energy_eV": null, "electron_affinity_eV": null}, "structure": {"cell": {"a": 8.441, "b": 10.354, "c": 10.372, "alpha": 88.41, "beta": 68.31, "gamma": 67.2}, "sites": [["Ba", "2i", 0.0015, 0.3004, 0.2927], ["Ti", "2i", 0.1788, 0.2141, 0.6827], ["Ti", "2i", 0.1799, 0.8092, 0.2805], ["Ti", "2i", 0.18, 0.6044, 0.0819], ["Ti", "2i", 0.1893, 0.3984, 0.8898], ["Ti", "2i", 0.1898, 1.0009, 0.4856], ["Ti", "2i", 0.4757, 0.4508, 0.2647], ["Ti", "2i", 0.4762, 0.05, 0.8672], ["Ti", "2i", 0.4819, 0.8449, 0.6637], ["Ti", "2i", 0.4913, 0.6403, 0.457], ["Ti", "2i", 0.4927, 0.2476, 0.0659], ["O", "2i", 0.0407, 0.6123, 0.9684], ["O", "2i", 0.0453, 0.0088, 0.3675], ["O", "2i", 0.0422, 0.4077, 0.7626], ["O", "2i", 0.0465, 0.2023, 0.5625], ["O", "2i", 0.0431, 0.8049, 0.1728], ["O", "2i", 0.2946, 0.4006, 0.0346], ["O", "2i", 0.2957, 0.7992, 0.4228], ["O", "2i", 0.3014, -0.0001, 0.6172], ["O", "2i", 0.3044, 0.191, 0.8107], ["O", "2i", 0.2968, 0.6063, 0.221], ["O", "2i", 0.3515, 0.524, 0.4781], ["O", "2i", 0.3547, 0.3112, 0.2664], ["O", "2i", 0.3603, 0.1189, 0.0639], ["O", "2i", 0.3656, 0.7162, 0.6642], ["O", "2i", 0.3657, 0.9173, 0.8623], ["O", "2i", 0.3647, 0.444, 0.7322], ["O", "2i", 0.3653, 0.0459, 0.3329], ["O", "2i", 0.3711, 0.2434, 0.5314], ["O", "2i", 0.368, 0.6458, 0.9383], ["O", "2i", 0.3736, 0.8437, 0.1349]], "relaxed_in": "r²SCAN+U (U = 1.4 eV on Ti)", "starting_structure": "a calculated one from the Materials Project", "slab": {"atoms": 124, "thickness_A": 19.1, "surface_cell": {"a": 8.44, "b": 10.35, "gamma": 67.2}}}, "ground_state": {"method": "r²SCAN+U", "program": "dft", "energy_above_hull_meV_per_atom": 11, "magnetic_order": "ferromagnetic", "kind_of_order_is_decided_in_this_method": false}, "notes_on_the_results": {"notes": ["The slab, or the cell that it's set against, may not have kept the crystal's state of spins and orbitals. So its figures are unreliable, and none is given as a value.", "The remaining notes are on the crystal's structure and ground state.", "The magnetic order is undecided, since the lowest states are too close to rank with confidence.", "The gap depends on the order: in r²SCAN+U and on the same k-points, another state, with opposed spins and no net moment, has a gap that is 0.08 eV wider."], "on_the_method": {"known_error": "None applies, since it gives no value."}}, "run_times": {"this_property": ["The learned potential PET-OMat, first guess at the structure, which DFT may not use (62 atoms): 13 s on 4 vCPUs (Intel Xeon).", "The learned potential PET-OMat, screening and relaxations of candidate slabs, 8 runs: from 8 s (at most 96 atoms) to 21 min (at most 200 atoms, 12 faces) on 16 vCPUs (AMD EPYC), summing to 39 min.", "r²SCAN+U relaxation in a fixed cell, 7 runs (spin-polarised): from 4.2 min (62 atoms, 48 k-points, 8 steps) to 30 min (124 atoms, 9 k-points, cell with vacuum, 14 steps) on 16 vCPUs, summing to 1.9 h.", "r²SCAN+U relaxation in a fixed cell, 3 runs (186 atoms, 6 k-points, spin-polarised, cell with vacuum): from 12 min (8 steps) to 56 min (13 steps) on 32 vCPUs (Intel Xeon), summing to 1.9 h.", "r²SCAN+U single point, 11 runs (spin-polarised): from 45 s (62 atoms, 42 k-points) to 8.8 min (186 atoms, 12 k-points, cell with vacuum) on 16 vCPUs, summing to 43 min.", "r²SCAN+U single point with band energies, 3 runs (spin-polarised): from 25 s (62 atoms, 12 k-points, bands at 1 k-point) to 37 min (186 atoms, 12 k-points, bands at 17 k-points, cell with vacuum) on 16 vCPUs, summing to 38 min.", "HSE06 single point with band energies (62 atoms, 8 k-points, bands at 2 k-points, spin-polarised): 2.6 min on 32 vCPUs (Intel Xeon).", "HSE06 single point (124 atoms, 4 k-points, spin-polarised, cell with vacuum): 6.4 h on 32 vCPUs (Intel Xeon).", "Together these used 329 vCPU-hours.", "These runs were for 6 cuts of its faces together."]}}